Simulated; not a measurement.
{"formula": "CsRbPb2Bi2", "space_group": "Imm2", "property": "relaxed structure and formation energy", "method": {"name": "r²SCAN+rVV10", "program": "our DFT code"}, "notes": ["A learned potential took the relaxation's first steps, and DFT finished it. No distortion of lower symmetry was looked for, except any that an order of spins or orbitals brings, so the crystal may be unstable against one.", "The values with spin–orbit coupling rest on a further run, with no atom moved. All the others leave it out. In our tests on six compounds, our DFT code and VASP differed by 0.01 eV per atom on average in the coupling's effect on the formation energy.", "The hull is built from a list of measured and predicted phases of these elements, in the same method. Most of those were relaxed by a learned potential and then loosely by DFT, which in a few left the potential's cell as it was.", "Without spin–orbit coupling, which lowers free atoms of Tl, Pb, Bi and Po, the cohesive energy is too high.", "The formation energy is relative to bcc Cs, bcc Rb, fcc Pb and rhombohedral Bi.", "Our list of phases has no other structure of this formula, so none was compared.", "Its two gaps alone don't show whether spin–orbit coupling has inverted the bands.", "Without spin–orbit coupling, the gap in r²SCAN+rVV10 of a compound of Pb, Bi or Po can be far wider than the real one, as it is in PbTe and Bi₂Te₃."], "caution": "Some of these results are doubtful; see the notes after them.", "values": {"formation_energy_eV_per_atom": -0.389, "energy_above_hull_meV_per_atom": 12, "cohesive_energy_eV_per_atom": 2.54, "band_gap_eV": 0.28, "gap_is_direct": false, "least_direct_gap_eV": 0.39, "density_g_per_cm3": 7.2, "volume_Å3_per_atom": 40.4, "magnetic_order": "none", "formation_energy_with_spin_orbit_eV_per_atom": -0.405, "band_gap_with_spin_orbit_eV": 0.2, "least_direct_gap_with_spin_orbit_eV": 0.31, "dimensions_of_bonding": 3, "is_polar": true, "nearest_neighbours_Å": {"Bi–Bi": 3.05, "Pb–Bi": 3.12, "Rb–Pb": 4.03, "Cs–Bi": 4.11}, "neighbours": {"Cs": "6 Bi (2 at 4.11 and 4 at 4.20 Å), 6 Pb (4 at 4.11 and 2 at 4.18 Å) and 4 Rb (2 at 4.21 and 2 at 4.36 Å)", "Rb": "6 Pb (2 at 4.03 and 4 at 4.05 Å), 6 Bi (4 at 4.08 and 2 at 4.14 Å) and 4 Cs (2 at 4.21 and 2 at 4.36 Å)", "Pb": "2 Bi at 3.12 Å, 1 Pb at 3.14 Å, 3 Rb (1 at 4.03 and 2 at 4.05 Å) and 3 Cs (2 at 4.11 and 1 at 4.18 Å) [2 more Bi at 3.88 Å]", "Bi": "1 Bi at 3.05 Å, 2 Pb at 3.12 Å, 3 Rb (2 at 4.08 and 1 at 4.14 Å) and 3 Cs (1 at 4.11 and 2 at 4.20 Å) [1 more Bi at 3.82 Å]"}, "lowest_mixture_of_other_formulas": [{"formula": "CsPbBi", "space_group": "C222_1", "share_of_atoms": 0.5, "formation_energy_eV_per_atom": -0.426, "structure_is_from": "our own calculations"}, {"formula": "RbPbBi", "space_group": "C222_1", "share_of_atoms": 0.5, "formation_energy_eV_per_atom": -0.377, "structure_is_from": "our own calculations"}], "energy_above_that_mixture_meV_per_atom": 12}, "structure": {"cell": {"a": 6.875, "b": 7.114, "c": 9.912}, "sites": [["Cs", "2a", 0, 0, 0], ["Rb", "2b", 0, 0.5, 0.2546], ["Pb", "4d", 0, 0.2207, 0.6087], ["Bi", "4c", 0.2219, 0, 0.3845]], "relaxed_in": "r²SCAN+rVV10", "before_relaxation": {"source": "a calculated one, made by putting other elements into a structure from the Materials Project or the Crystallography Open Database and relaxing it with the learned potential PET-OMat", "space_group": "Imm2", "cell": {"a": 6.971, "b": 7.1, "c": 9.858}, "sites": [["Cs", "2a", 0, 0, 0], ["Rb", "2b", 0, 0.5, 0.2415], ["Pb", "4d", 0, 0.2235, 0.5942], ["Bi", "4c", 0.2536, 0, 0.3752]]}}, "notes_on_the_results": {"notes": ["With a gap as narrow as this crystal's, r²SCAN+rVV10 can put the wrong valley lowest, as it does in Ge.", "No moments survive from a start with parallel spins.", "The band gap is indirect, from a point near k = (0.17, 0.5, 0.5) to a point near k = (0.5, 0, 0). The least direct gap lies at the zone-boundary point k = (0.5, 0.5, 0.5). Here k is in the reciprocal axes of the conventional cell."], "on_the_method": {"known_error": "On compounds with a large volume per atom in our tests, it missed measured formation enthalpies by 0.06 eV per atom and volumes by 1.7% on average. Its competing phases and elements may have used any of our builds. Put on one zero, their energies agreed within 0.13 meV per atom in nine of ten, but about one magnetic run in fifty ended in another state."}}, "run_times": {"relaxation_and_ground_state": ["The learned potential PET-MAD, first guess at the structure, which DFT may not use (6 atoms): 11 s on 4 vCPUs (AMD EPYC).", "Our DFT code, r²SCAN+rVV10 single point, 4 runs (6 atoms): from 8 s (144 k-points, light settings) to 33 s (48 k-points, spin-polarised) on 4 vCPUs (Intel Xeon), summing to 69 s.", "Our DFT code, r²SCAN+rVV10 relaxation, 4 runs (6 atoms): from 12 s (192 k-points, 7 steps) to 29 s (384 k-points, 10 steps) on 16 vCPUs (AMD EPYC), summing to 87 s.", "Our DFT code, r²SCAN+rVV10 single point with band energies (6 atoms, 5×5×5 k-mesh, bands at 95 k-points): 6 s on 16 vCPUs (Intel Xeon).", "Our DFT code, r²SCAN+rVV10 single point with band energies (6 atoms, 5×5×5 k-mesh, bands at 26 k-points): 14 s on 4 vCPUs (Intel Xeon).", "Our DFT code, r²SCAN+rVV10+SOC single point with band energies, 2 runs (6 atoms, 48 k-points): 8 s (bands at 12 k-points) and 10 s (with a search for the band edges over many further k-points) on 16 vCPUs (AMD EPYC).", "Together these used 36 vCPU-minutes."]}}